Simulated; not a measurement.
{"material": "monolayer PtSe₂ on TiN(110)", "family": "contacts to monolayer semiconductors", "design": {"channel": "PtSe2", "contact": "TiN", "face": "(110)"}, "system": "monolayer PtSe₂ on TiN(110)", "channel": "PtSe₂", "contact": "TiN", "contact_structure": "rock salt", "contact_face": "(110)", "method": "One unstrained sheet on a slab of the contact, relaxed in r²SCAN+rVV10 by our DFT code, with 0.1 eV of Gaussian smearing, from a structure that the learned potential PET-MAD had chosen and relaxed. The free sheet's HSE06 band edges, with spin–orbit shifts from r²SCAN in VASP, are placed by the electrostatic potential at the sheet's innermost atoms. The values are the cells' weighted mean.", "check_against_measurements": {"summary": "Against published spectra of 18 monolayers on clean conductors (such as those of Bruix et al.), hole barriers were 0.20 eV off (root mean square, and 0.64 at worst), and the change from one channel to another 0.13 eV off, while three monolayer transistors' electron barriers (Xing et al. and Liu et al.) were 0.16 to 0.63 eV under the calculated ones. The change from one contact to another is much less sure: in those spectra it was 0.23 eV off, no better than predicting no change (0.20), and in devices, mostly of thicker flakes that were calculated as one sheet, it was 0.34 eV off against 0.42, a gain that rests on one laboratory's series, with only 5 of 14 large calculated changes measured at half their size or more. One more measured contact gave no result, as its relaxation didn't settle. A later comparison, with one spectrum each of MoSSe, WSSe, PtTe₂, phosphorene, arsenene and PbI₂ (such as that of Sakano et al.), was worse: their hole barriers were 0.38 eV off (0.73 for phosphorene), and a change of channel 0.41 eV, against 0.73 for predicting none. Beyond those, only the dichalcogenides of Mo and W, PtSe₂, InSe and GaSe were compared. The other properties, the metallic compounds and most of the other contacts weren't.", "properties": {"electron barrier": {"bar": "missed, with an error of 0.23 eV in a change of contact in spectra, against 0.20 for predicting no change, though it met the bar in devices and, over all the spectra, for a change of channel", "least_change_taken_as_resolved": "0.45 eV"}, "hole barrier": {"bar": "missed, with an error of 0.23 eV in a change of contact in spectra, against 0.20 for predicting no change, though it met the bar in devices and, over all the spectra, for a change of channel", "least_change_taken_as_resolved": "0.45 eV"}}, "failed": {"a barrier's change between two contacts, against spectra": "an error in a change of 0.23 eV, against a bar of 0.40 and 0.20 for predicting no change, though it beat that against devices"}}, "limits": "This is an ideal, clean and static contact to an undoped sheet, unlike a metal that is evaporated straight onto one. The free sheet's edges are moved rigidly, which leaves out the contact's screening of the gap and the mixing of their states. Barriers read from transistors can be far lower. Only pure Fe, Co and Ni have spin, and no charge density wave is looked for, though a contact's free top layer can relax into one. The sheet can shift one thin slab's work function by up to about 0.3 eV.", "caution": "Some of these results are doubtful; see the notes after them.", "definitions": "The electron barrier is the sheet's conduction edge less the Fermi level, and the hole barrier the Fermi level less its valence edge. The spacing is between the two facing planes of atoms. The work of separation parts the two without letting either relax.", "free_sheet": {"structure": "1T", "lattice_A": [3.684, 3.684], "ionisation_energy_eV": 5.874, "electron_affinity_eV": 4.133}, "values": {"electron_barrier_eV": 0.801, "hole_barrier_eV": 0.94, "work_function_of_slab_underside_eV": 3.1, "vacuum_level_change_on_adding_sheet_eV": 1.711, "rigid_work_of_separation_J_per_m2": 1.565, "spacing_between_outer_planes_A": 2.486}, "cells": [{"contact_thickness": "6 planes", "contact_strains": [0.041, -0.0238], "area_A2": 141.08, "weight": 0.5, "values": {"electron_barrier_eV": 0.793, "hole_barrier_eV": 0.948, "work_function_of_slab_underside_eV": 3.077, "vacuum_level_change_on_adding_sheet_eV": 1.728, "rigid_work_of_separation_J_per_m2": 1.546, "spacing_between_outer_planes_A": 2.488}, "largest_force_eV_per_A": 0.032, "structure_from_learned_potential": {"cell_A": [[0.0, 12.763, 0.0], [-11.053, -6.382, 0.0], [0.0, 0.0, 26.673]], "symbols": ["Pt", "Se", "Se", "Pt", "Se", "Se", "Pt", "Se", "Se", "Pt", "Se", "Se", "Pt", "Se", "Se", "Pt", "Se", "Se", "Pt", "Se", "Se", "Pt", "Se", "Se", "Pt", "Se", "Se", "Pt", "Se", "Se", "Pt", "Se", "Se", "Pt", "Se", "Se", "Ti", "Ti", "Ti", "Ti", "Ti", "Ti", "Ti", "Ti", "Ti", "Ti", "Ti", "N", "N", "N", "N", "N", "N", "N", "N", "N", "N", "N", "Ti", "Ti", "Ti", "Ti", "Ti", "Ti", "Ti", "Ti", "Ti", "Ti", "Ti", "N", "N", "N", "N", "N", "N", "N", "N", "N", "N", "N", "Ti", "Ti", "Ti", "Ti", "Ti", "Ti", "Ti", "Ti", "Ti", "Ti", "Ti", "N", "N", "N", "N", "N", "N", "N", "N", "N", "N", "N", "Ti", "Ti", "Ti", "Ti", "Ti", "Ti", "Ti", "Ti", "Ti", "Ti", "Ti", "N", "N", "N", "N", "N", "N", "N", "N", "N", "N", "N", "Ti", "Ti", "Ti", "Ti", "Ti", "Ti", "Ti", "Ti", "Ti", "Ti", "Ti", "N", "N", "N", "N", "N", "N", "N", "N", "N", "N", "N", "Ti", "Ti", "Ti", "Ti", "Ti", "Ti", "Ti", "Ti", "Ti", "Ti", "Ti", "N", "N", "N", "N", "N", "N", "N", "N", "N", "N", "N"], "positions_A": [[-19.001, -2.56, 18.013], [-19.112, -0.477, 19.366], [-16.996, -1.444, 16.873], [-15.334, -2.614, 18.327], [-15.315, -0.464, 19.673], [-13.613, -1.656, 16.856], [-17.123, 0.606, 18.275], [-17.25, 2.735, 19.616], [-15.27, 1.636, 17.045], [-18.939, 3.76, 18.054], [-19.077, 5.845, 19.473], [-16.987, 4.98, 16.96], [-13.478, 0.49, 18.256], [-13.378, 2.665, 19.55], [-11.762, 1.489, 16.779], [-15.324, 3.757, 18.362], [-15.294, 5.951, 19.642], [-13.697, 4.666, 16.795], [-17.166, 7.022, 18.324], [-17.278, 9.19, 19.59], [-15.403, 8.071, 16.955], [-9.785, 0.512, 18.016], [-9.799, 2.694, 19.304], [-7.856, 1.675, 16.793], [-11.694, 3.69, 17.977], [-11.604, 5.835, 19.279], [-9.93, 4.807, 16.562], [-13.557, 6.894, 18.094], [-13.403, 8.983, 19.47], [-11.885, 7.892, 16.547], [-9.8, 6.927, 17.863], [-9.758, 8.978, 19.268], [-7.782, 8.017, 16.668], [-11.643, 10.027, 18.004], [-11.54, 12.134, 19.416], [-9.79, 11.122, 16.713], [0.027, 0.02, 14.376], [-1.954, 2.304, 14.305], [-5.024, -0.597, 14.329], [-8.027, -3.506, 14.315], [-1.0, 7.564, 14.259], [-4.032, 4.632, 14.355], [-7.046, 1.74, 14.284], [-10.039, -1.17, 14.246], [-3.005, 9.907, 14.318], [-6.096, 6.939, 14.362], [-9.062, 4.088, 14.277], [-4.512, 8.455, 14.285], [-6.573, -2.068, 14.28], [-9.556, -4.938, 14.268], [-1.461, 11.338, 14.279], [-5.536, 3.17, 14.329], [-8.558, 0.26, 14.276], [-0.503, 3.781, 14.271], [-3.513, 0.844, 14.308], [-7.542, 5.515, 14.309], [-10.537, 2.614, 14.282], [-2.492, 6.144, 14.3], [-8.547, 6.674, 12.98], [-10.549, -3.768, 12.981], [-2.502, -0.284, 13.004], [-5.528, 9.568, 13.002], [-9.543, 1.453, 12.991], [-1.529, 4.946, 13.006], [-4.51, 2.023, 13.018], [-7.533, -0.877, 12.992], [-0.498, 10.165, 12.989], [-3.545, 7.274, 13.026], [-6.526, 4.349, 13.004], [-2.016, 8.718, 12.965], [-4.019, -1.734, 12.98], [-7.033, 8.113, 12.963], [-10.044, 5.224, 12.942], [-3.025, 3.492, 12.983], [-6.019, 0.566, 12.979], [-9.044, -2.324, 12.943], [-0.999, 1.163, 12.952], [-5.026, 5.8, 12.998], [-8.027, 2.888, 12.953], [-0.006, 6.389, 12.945], [-6.029, 6.962, 11.436], [-8.039, -3.481, 11.436], [0.0, 12.763, 11.436], [-3.014, 9.862, 11.436], [-7.034, 1.74, 11.436], [-10.048, -1.16, 11.436], [-2.01, 2.321, 11.436], [-5.024, -0.58, 11.436], [-9.044, 4.061, 11.436], [-1.005, 7.542, 11.436], [-4.019, 4.641, 11.436], [-10.551, 2.611, 11.412], [-1.507, 11.313, 11.412], [-4.522, 8.412, 11.412], [-7.536, 5.511, 11.412], [-0.502, 3.771, 11.412], [-3.517, 0.87, 11.412], [-6.532, -2.03, 11.412], [-9.546, -4.931, 11.412], [-2.512, 6.092, 11.412], [-5.527, 3.191, 11.412], [-8.541, 0.29, 11.412], [-3.517, 7.252, 9.922], [-5.527, -3.191, 9.922], [-8.541, 6.672, 9.922], [-0.502, 10.153, 9.922], [-4.522, 2.03, 9.922], [-7.536, -0.87, 9.922], [-10.551, -3.771, 9.922], [-2.512, -0.29, 9.922], [-6.532, 4.351, 9.922], [-9.546, 1.45, 9.922], [-1.507, 4.931, 9.922], [-8.039, 2.901, 9.956], [-10.048, 5.221, 9.956], [-2.01, 8.702, 9.956], [-5.024, 5.802, 9.956], [-9.044, -2.321, 9.956], [-1.005, 1.16, 9.956], [-4.019, -1.74, 9.956], [-7.034, 8.122, 9.956], [-11.053, 0.0, 9.956], [-3.014, 3.481, 9.956], [-6.029, 0.58, 9.956], [-1.005, 7.542, 8.38], [-3.014, 9.862, 8.38], [-6.029, 6.962, 8.38], [-9.044, 4.061, 8.38], [-2.01, 2.321, 8.38], [-5.024, -0.58, 8.38], [-8.039, -3.481, 8.38], [0.0, 0.0, 8.38], [-4.019, 4.641, 8.38], [-7.034, 1.74, 8.38], [-10.048, -1.16, 8.38], [-5.527, 3.191, 8.424], [-7.536, 5.511, 8.424], [-10.551, 2.611, 8.424], [-2.512, 6.092, 8.424], [-6.532, -2.03, 8.424], [-9.546, -4.931, 8.424], [-1.507, 11.313, 8.424], [-4.522, 8.412, 8.424], [-8.541, 0.29, 8.424], [-0.502, 3.771, 8.424], [-3.517, 0.87, 8.424], [-9.546, 1.45, 7.16], [-0.502, 10.153, 7.16], [-3.517, 7.252, 7.16], [-6.532, 4.351, 7.16], [-10.551, -3.771, 7.16], [-2.512, -0.29, 7.16], [-5.527, 9.572, 7.16], [-8.541, 6.672, 7.16], [-1.507, 4.931, 7.16], [-4.522, 2.03, 7.16], [-7.536, -0.87, 7.16], [-3.014, 3.481, 7.0], [-5.024, 5.802, 7.0], [-8.039, 2.901, 7.0], [0.0, 6.382, 7.0], [-4.019, -1.74, 7.0], [-7.034, 8.122, 7.0], [-10.048, 5.221, 7.0], [-2.01, 8.702, 7.0], [-6.029, 0.58, 7.0], [-9.044, -2.321, 7.0], [-1.005, 1.16, 7.0]]}, "structure_after_dft": {"cell_A": [[0.0, 12.763, 0.0], [-11.053, -6.382, 0.0], [0.0, 0.0, 26.673]], "symbols": ["Pt", "Se", "Se", "Pt", "Se", "Se", "Pt", "Se", "Se", "Pt", "Se", "Se", "Pt", "Se", "Se", "Pt", "Se", "Se", "Pt", "Se", "Se", "Pt", "Se", "Se", "Pt", "Se", "Se", "Pt", "Se", "Se", "Pt", "Se", "Se", "Pt", "Se", "Se", "Ti", "Ti", "Ti", "Ti", "Ti", "Ti", "Ti", "Ti", "Ti", "Ti", "Ti", "N", "N", "N", "N", "N", "N", "N", "N", "N", "N", "N", "Ti", "Ti", "Ti", "Ti", "Ti", "Ti", "Ti", "Ti", "Ti", "Ti", "Ti", "N", "N", "N", "N", "N", "N", "N", "N", "N", "N", "N", "Ti", "Ti", "Ti", "Ti", "Ti", "Ti", "Ti", "Ti", "Ti", "Ti", "Ti", "N", "N", "N", "N", "N", "N", "N", "N", "N", "N", "N", "Ti", "Ti", "Ti", "Ti", "Ti", "Ti", "Ti", "Ti", "Ti", "Ti", "Ti", "N", "N", "N", "N", "N", "N", "N", "N", "N", "N", "N", "Ti", "Ti", "Ti", "Ti", "Ti", "Ti", "Ti", "Ti", "Ti", "Ti", "Ti", "N", "N", "N", "N", "N", "N", "N", "N", "N", "N", "N", "Ti", "Ti", "Ti", "Ti", "Ti", "Ti", "Ti", "Ti", "Ti", "Ti", "Ti", "N", "N", "N", "N", "N", "N", "N", "N", "N", "N", "N"], "positions_A": [[-18.982, -2.555, 18.026], [-19.106, -0.469, 19.34], [-16.99, -1.432, 16.825], [-15.321, -2.609, 18.288], [-15.314, -0.47, 19.626], [-13.578, -1.67, 16.818], [-17.118, 0.606, 18.242], [-17.235, 2.715, 19.605], [-15.243, 1.652, 17.012], [-18.945, 3.777, 18.089], [-19.072, 5.86, 19.485], [-16.993, 4.975, 16.964], [-13.469, 0.522, 18.261], [-13.349, 2.709, 19.555], [-11.746, 1.508, 16.788], [-15.318, 3.755, 18.362], [-15.267, 5.939, 19.637], [-13.692, 4.67, 16.788], [-17.158, 7.022, 18.336], [-17.226, 9.199, 19.586], [-15.397, 8.056, 16.937], [-9.767, 0.545, 18.034], [-9.792, 2.728, 19.299], [-7.839, 1.69, 16.806], [-11.68, 3.725, 17.984], [-11.643, 5.837, 19.31], [-9.985, 4.893, 16.526], [-13.546, 6.893, 18.09], [-13.408, 8.994, 19.444], [-11.858, 7.871, 16.546], [-9.817, 6.959, 17.908], [-9.765, 8.998, 19.29], [-7.783, 8.058, 16.659], [-11.63, 10.057, 18.036], [-11.532, 12.214, 19.426], [-9.78, 11.144, 16.731], [0.008, -0.008, 14.332], [-1.961, 2.328, 14.305], [-5.019, -0.606, 14.335], [-8.03, -3.51, 14.316], [-0.994, 7.574, 14.276], [-4.006, 4.664, 14.36], [-7.052, 1.722, 14.299], [-10.035, -1.161, 14.262], [-2.993, 9.908, 14.327], [-6.083, 6.93, 14.356], [-9.068, 4.058, 14.29], [-4.524, 8.434, 14.266], [-6.557, -2.068, 14.266], [-9.558, -4.938, 14.264], [-1.481, 11.325, 14.26], [-5.526, 3.177, 14.312], [-8.55, 0.263, 14.266], [-0.509, 3.78, 14.264], [-3.508, 0.855, 14.292], [-7.542, 5.51, 14.3], [-10.535, 2.617, 14.276], [-2.51, 6.129, 14.28], [-8.545, 6.668, 12.987], [-10.538, -3.78, 12.991], [-2.507, -0.276, 12.997], [-5.52, 9.558, 13.012], [-9.545, 1.448, 12.993], [-1.511, 4.939, 13.008], [-4.516, 2.027, 13.041], [-7.528, -0.887, 13.002], [-0.503, 10.162, 12.977], [-3.534, 7.269, 13.023], [-6.528, 4.339, 13.016], [-2.02, 8.717, 12.951], [-4.019, -1.733, 12.964], [-7.036, 8.108, 12.96], [-10.041, 5.212, 12.945], [-3.022, 3.496, 12.969], [-6.017, 0.568, 12.964], [-9.045, -2.328, 12.944], [-1.004, 1.168, 12.947], [-5.029, 5.799, 12.98], [-8.024, 2.882, 12.949], [-0.008, 6.391, 12.939], [-6.029, 6.962, 11.463], [-8.039, -3.481, 11.463], [0.0, 12.763, 11.463], [-3.014, 9.862, 11.463], [-7.034, 1.74, 11.463], [-10.048, -1.16, 11.463], [-2.01, 2.321, 11.463], [-5.024, -0.58, 11.463], [-9.044, 4.061, 11.463], [-1.005, 7.542, 11.463], [-4.019, 4.641, 11.463], [-10.551, 2.611, 11.408], [-1.507, 11.313, 11.408], [-4.522, 8.412, 11.408], [-7.536, 5.511, 11.408], [-0.502, 3.771, 11.408], [-3.517, 0.87, 11.408], [-6.532, -2.03, 11.408], [-9.546, -4.931, 11.408], [-2.512, 6.092, 11.408], [-5.527, 3.191, 11.408], [-8.541, 0.29, 11.408], [-3.517, 7.252, 9.914], [-5.527, -3.191, 9.914], [-8.541, 6.672, 9.914], [-0.502, 10.153, 9.914], [-4.522, 2.03, 9.914], [-7.536, -0.87, 9.914], [-10.551, -3.771, 9.914], [-2.512, -0.29, 9.914], [-6.532, 4.351, 9.914], [-9.546, 1.45, 9.914], [-1.507, 4.931, 9.914], [-8.039, 2.901, 9.954], [-10.048, 5.221, 9.954], [-2.01, 8.702, 9.954], [-5.024, 5.802, 9.954], [-9.044, -2.321, 9.954], [-1.005, 1.16, 9.954], [-4.019, -1.74, 9.954], [-7.034, 8.122, 9.954], [-11.053, 0.0, 9.954], [-3.014, 3.481, 9.954], [-6.029, 0.58, 9.954], [-1.005, 7.542, 8.361], [-3.014, 9.862, 8.361], [-6.029, 6.962, 8.361], [-9.044, 4.061, 8.361], [-2.01, 2.321, 8.361], [-5.024, -0.58, 8.361], [-8.039, -3.481, 8.361], [0.0, 0.0, 8.361], [-4.019, 4.641, 8.361], [-7.034, 1.74, 8.361], [-10.048, -1.16, 8.361], [-5.527, 3.191, 8.434], [-7.536, 5.511, 8.434], [-10.551, 2.611, 8.434], [-2.512, 6.092, 8.434], [-6.532, -2.03, 8.434], [-9.546, -4.931, 8.434], [-1.507, 11.313, 8.434], [-4.522, 8.412, 8.434], [-8.541, 0.29, 8.434], [-0.502, 3.771, 8.434], [-3.517, 0.87, 8.434], [-9.546, 1.45, 7.15], [-0.502, 10.153, 7.15], [-3.517, 7.252, 7.15], [-6.532, 4.351, 7.15], [-10.551, -3.771, 7.15], [-2.512, -0.29, 7.15], [-5.527, 9.572, 7.15], [-8.541, 6.672, 7.15], [-1.507, 4.931, 7.15], [-4.522, 2.03, 7.15], [-7.536, -0.87, 7.15], [-3.014, 3.481, 7.005], [-5.024, 5.802, 7.005], [-8.039, 2.901, 7.005], [0.0, 6.382, 7.005], [-4.019, -1.74, 7.005], [-7.034, 8.122, 7.005], [-10.048, 5.221, 7.005], [-2.01, 8.702, 7.005], [-6.029, 0.58, 7.005], [-9.044, -2.321, 7.005], [-1.005, 1.16, 7.005]]}}, {"contact_thickness": "7 planes", "contact_strains": [0.041, -0.0238], "area_A2": 141.08, "weight": 0.5, "values": {"electron_barrier_eV": 0.809, "hole_barrier_eV": 0.932, "work_function_of_slab_underside_eV": 3.124, "vacuum_level_change_on_adding_sheet_eV": 1.694, "rigid_work_of_separation_J_per_m2": 1.585, "spacing_between_outer_planes_A": 2.484}, "largest_force_eV_per_A": 0.028, "structure_from_learned_potential": {"cell_A": [[0.0, 12.763, 0.0], [-11.053, -6.382, 0.0], [0.0, 0.0, 28.159]], "symbols": ["Pt", "Se", "Se", "Pt", "Se", "Se", "Pt", "Se", "Se", "Pt", "Se", "Se", "Pt", "Se", "Se", "Pt", "Se", "Se", "Pt", "Se", "Se", "Pt", "Se", "Se", "Pt", "Se", "Se", "Pt", "Se", "Se", "Pt", "Se", "Se", "Pt", "Se", "Se", "Ti", "Ti", "Ti", "Ti", "Ti", "Ti", "Ti", "Ti", "Ti", "Ti", "Ti", "N", "N", "N", "N", "N", "N", "N", "N", "N", "N", "N", "Ti", "Ti", "Ti", "Ti", "Ti", "Ti", "Ti", "Ti", "Ti", "Ti", "Ti", "N", "N", "N", "N", "N", "N", "N", "N", "N", "N", "N", "Ti", "Ti", "Ti", "Ti", "Ti", "Ti", "Ti", "Ti", "Ti", "Ti", "Ti", "N", "N", "N", "N", "N", "N", "N", "N", "N", "N", "N", "Ti", "Ti", "Ti", "Ti", "Ti", "Ti", "Ti", "Ti", "Ti", "Ti", "Ti", "N", "N", "N", "N", "N", "N", "N", "N", "N", "N", "N", "Ti", "Ti", "Ti", "Ti", "Ti", "Ti", "Ti", "Ti", "Ti", "Ti", "Ti", "N", "N", "N", "N", "N", "N", "N", "N", "N", "N", "N", "Ti", "Ti", "Ti", "Ti", "Ti", "Ti", "Ti", "Ti", "Ti", "Ti", "Ti", "N", "N", "N", "N", "N", "N", "N", "N", "N", "N", "N", "Ti", "Ti", "Ti", "Ti", "Ti", "Ti", "Ti", "Ti", "Ti", "Ti", "Ti", "N", "N", "N", "N", "N", "N", "N", "N", "N", "N", "N"], "positions_A": [[-9.287, -3.197, 19.857], [-9.26, -1.002, 21.135], [-7.661, -2.289, 18.288], [-5.657, -3.265, 19.466], [-5.566, -1.119, 20.768], [-3.898, -2.146, 18.046], [-7.521, -0.06, 19.586], [-7.369, 2.03, 20.958], [-5.851, 0.934, 18.035], [-9.297, 3.196, 19.811], [-9.28, 5.345, 21.159], [-7.573, 4.154, 18.344], [-3.764, -0.028, 19.351], [-3.722, 2.022, 20.759], [-1.748, 1.064, 18.155], [-5.607, 3.071, 19.494], [-5.502, 5.18, 20.905], [-3.754, 4.164, 18.202], [-7.439, 6.299, 19.746], [-7.339, 8.472, 21.043], [-5.726, 7.298, 18.267], [-0.032, 0.034, 19.759], [-0.16, 2.159, 21.107], [1.825, 1.068, 18.535], [-1.85, 3.186, 19.546], [-1.988, 5.274, 20.962], [0.103, 4.403, 18.451], [-3.749, 6.32, 19.502], [-3.76, 8.504, 20.787], [-1.82, 7.481, 18.277], [-0.077, 6.448, 19.812], [-0.189, 8.618, 21.072], [1.688, 7.497, 18.442], [-1.91, 9.63, 19.492], [-2.019, 11.711, 20.848], [0.097, 10.751, 18.352], [-0.067, -0.026, 15.855], [-1.997, 2.295, 15.805], [-4.995, -0.56, 15.868], [-8.028, -3.436, 15.81], [-1.017, 7.542, 15.772], [-4.009, 4.632, 15.735], [-6.976, 1.725, 15.795], [-10.048, -1.177, 15.82], [-3.032, 9.891, 15.766], [-6.024, 6.984, 15.748], [-9.059, 4.051, 15.848], [-4.507, 8.416, 15.769], [-6.485, -2.007, 15.767], [-9.537, -4.891, 15.773], [-1.514, 11.316, 15.795], [-5.526, 3.201, 15.758], [-8.537, 0.264, 15.795], [-0.543, 3.734, 15.768], [-3.526, 0.864, 15.756], [-7.516, 5.564, 15.788], [-10.56, 2.59, 15.816], [-2.529, 6.062, 15.763], [-8.569, 6.692, 14.514], [-10.551, -3.776, 14.489], [-2.518, -0.287, 14.466], [-5.522, 9.584, 14.476], [-9.532, 1.442, 14.504], [-1.503, 4.924, 14.478], [-4.518, 2.033, 14.467], [-7.525, -0.865, 14.491], [-0.497, 10.151, 14.489], [-3.514, 7.255, 14.477], [-6.554, 4.366, 14.494], [-1.997, 8.69, 14.444], [-4.016, -1.737, 14.433], [-7.041, 8.138, 14.457], [-10.05, 5.219, 14.49], [-3.014, 3.477, 14.435], [-6.022, 0.582, 14.445], [-9.042, -2.315, 14.473], [-1.003, 1.151, 14.456], [-5.031, 5.809, 14.436], [-8.049, 2.912, 14.476], [0.011, 6.367, 14.471], [-6.029, 6.962, 12.925], [-8.039, -3.481, 12.925], [0.0, 12.763, 12.925], [-3.014, 9.862, 12.925], [-7.034, 1.74, 12.925], [-10.048, -1.16, 12.925], [-2.01, 2.321, 12.925], [-5.024, -0.58, 12.925], [-9.044, 4.061, 12.925], [-1.005, 7.542, 12.925], [-4.019, 4.641, 12.925], [-10.551, 2.611, 12.898], [-1.507, 11.313, 12.898], [-4.522, 8.412, 12.898], [-7.536, 5.511, 12.898], [-0.502, 3.771, 12.898], [-3.517, 0.87, 12.898], [-6.532, -2.03, 12.898], [-9.546, -4.931, 12.898], [-2.512, 6.092, 12.898], [-5.527, 3.191, 12.898], [-8.541, 0.29, 12.898], [-3.517, 7.252, 11.426], [-5.527, -3.191, 11.426], [-8.541, 6.672, 11.426], [-0.502, 10.153, 11.426], [-4.522, 2.03, 11.426], [-7.536, -0.87, 11.426], [-10.551, -3.771, 11.426], [-2.512, -0.29, 11.426], [-6.532, 4.351, 11.426], [-9.546, 1.45, 11.426], [-1.507, 4.931, 11.426], [-8.039, 2.901, 11.429], [-10.048, 5.221, 11.429], [-2.01, 8.702, 11.429], [-5.024, 5.802, 11.429], [-9.044, -2.321, 11.429], [-1.005, 1.16, 11.429], [-4.019, -1.74, 11.429], [-7.034, 8.122, 11.429], [-11.053, 0.0, 11.429], [-3.014, 3.481, 11.429], [-6.029, 0.58, 11.429], [-1.005, 7.542, 9.928], [-3.014, 9.862, 9.928], [-6.029, 6.962, 9.928], [-9.044, 4.061, 9.928], [-2.01, 2.321, 9.928], [-5.024, -0.58, 9.928], [-8.039, -3.481, 9.928], [0.0, 0.0, 9.928], [-4.019, 4.641, 9.928], [-7.034, 1.74, 9.928], [-10.048, -1.16, 9.928], [-5.527, 3.191, 9.956], [-7.536, 5.511, 9.956], [-10.551, 2.611, 9.956], [-2.512, 6.092, 9.956], [-6.532, -2.03, 9.956], [-9.546, -4.931, 9.956], [-1.507, 11.313, 9.956], [-4.522, 8.412, 9.956], [-8.541, 0.29, 9.956], [-0.502, 3.771, 9.956], [-3.517, 0.87, 9.956], [-9.546, 1.45, 8.378], [-0.502, 10.153, 8.378], [-3.517, 7.252, 8.378], [-6.532, 4.351, 8.378], [-10.551, -3.771, 8.378], [-2.512, -0.29, 8.378], [-5.527, 9.572, 8.378], [-8.541, 6.672, 8.378], [-1.507, 4.931, 8.378], [-4.522, 2.03, 8.378], [-7.536, -0.87, 8.378], [-3.014, 3.481, 8.424], [-5.024, 5.802, 8.424], [-8.039, 2.901, 8.424], [0.0, 6.382, 8.424], [-4.019, -1.74, 8.424], [-7.034, 8.122, 8.424], [-10.048, 5.221, 8.424], [-2.01, 8.702, 8.424], [-6.029, 0.58, 8.424], [-9.044, -2.321, 8.424], [-1.005, 1.16, 8.424], [-7.034, 1.74, 7.162], [-9.044, 4.061, 7.162], [-1.005, 7.542, 7.162], [-4.019, 4.641, 7.162], [-8.039, -3.481, 7.162], [-11.053, -6.382, 7.162], [-3.014, 9.862, 7.162], [-6.029, 6.962, 7.162], [-10.048, -1.16, 7.162], [-2.01, 2.321, 7.162], [-5.024, -0.58, 7.162], [-0.502, 3.771, 7.0], [-2.512, 6.092, 7.0], [-5.527, 3.191, 7.0], [-8.541, 0.29, 7.0], [-1.507, 11.313, 7.0], [-4.522, 8.412, 7.0], [-7.536, 5.511, 7.0], [-10.551, 2.611, 7.0], [-3.517, 0.87, 7.0], [-6.532, -2.03, 7.0], [-9.546, -4.931, 7.0]]}, "structure_after_dft": {"cell_A": [[0.0, 12.763, 0.0], [-11.053, -6.382, 0.0], [0.0, 0.0, 28.159]], "symbols": ["Pt", "Se", "Se", "Pt", "Se", "Se", "Pt", "Se", "Se", "Pt", "Se", "Se", "Pt", "Se", "Se", "Pt", "Se", "Se", "Pt", "Se", "Se", "Pt", "Se", "Se", "Pt", "Se", "Se", "Pt", "Se", "Se", "Pt", "Se", "Se", "Pt", "Se", "Se", "Ti", "Ti", "Ti", "Ti", "Ti", "Ti", "Ti", "Ti", "Ti", "Ti", "Ti", "N", "N", "N", "N", "N", "N", "N", "N", "N", "N", "N", "Ti", "Ti", "Ti", "Ti", "Ti", "Ti", "Ti", "Ti", "Ti", "Ti", "Ti", "N", "N", "N", "N", "N", "N", "N", "N", "N", "N", "N", "Ti", "Ti", "Ti", "Ti", "Ti", "Ti", "Ti", "Ti", "Ti", "Ti", "Ti", "N", "N", "N", "N", "N", "N", "N", "N", "N", "N", "N", "Ti", "Ti", "Ti", "Ti", "Ti", "Ti", "Ti", "Ti", "Ti", "Ti", "Ti", "N", "N", "N", "N", "N", "N", "N", "N", "N", "N", "N", "Ti", "Ti", "Ti", "Ti", "Ti", "Ti", "Ti", "Ti", "Ti", "Ti", "Ti", "N", "N", "N", "N", "N", "N", "N", "N", "N", "N", "N", "Ti", "Ti", "Ti", "Ti", "Ti", "Ti", "Ti", "Ti", "Ti", "Ti", "Ti", "N", "N", "N", "N", "N", "N", "N", "N", "N", "N", "N", "Ti", "Ti", "Ti", "Ti", "Ti", "Ti", "Ti", "Ti", "Ti", "Ti", "Ti", "N", "N", "N", "N", "N", "N", "N", "N", "N", "N", "N"], "positions_A": [[-9.28, -3.202, 19.846], [-9.232, -1.019, 21.121], [-7.646, -2.288, 18.278], [-5.64, -3.23, 19.479], [-5.604, -1.113, 20.804], [-3.952, -2.061, 18.015], [-7.507, -0.063, 19.58], [-7.371, 2.038, 20.934], [-5.82, 0.918, 18.035], [-9.281, 3.2, 19.772], [-9.277, 5.34, 21.11], [-7.534, 4.142, 18.309], [-3.776, 0.002, 19.399], [-3.724, 2.041, 20.78], [-1.747, 1.1, 18.146], [-5.59, 3.102, 19.528], [-5.492, 5.26, 20.92], [-3.744, 4.193, 18.222], [-7.428, 6.329, 19.748], [-7.314, 8.512, 21.044], [-5.704, 7.317, 18.279], [-0.025, 0.032, 19.721], [-0.142, 2.137, 21.088], [1.856, 1.077, 18.492], [-1.853, 3.202, 19.573], [-1.975, 5.285, 20.971], [0.101, 4.401, 18.442], [-3.727, 6.354, 19.527], [-3.754, 8.537, 20.792], [-1.804, 7.499, 18.294], [-0.065, 6.448, 19.818], [-0.128, 8.622, 21.072], [1.701, 7.485, 18.422], [-1.889, 9.634, 19.516], [-2.006, 11.718, 20.828], [0.104, 10.756, 18.301], [-0.058, -0.038, 15.859], [-2.002, 2.291, 15.812], [-5.018, -0.591, 15.832], [-8.023, -3.441, 15.828], [-1.016, 7.528, 15.792], [-4.006, 4.643, 15.756], [-6.981, 1.752, 15.8], [-10.034, -1.176, 15.834], [-3.042, 9.856, 15.786], [-6.026, 6.987, 15.772], [-9.033, 4.082, 15.86], [-4.505, 8.423, 15.757], [-6.502, -2.013, 15.741], [-9.547, -4.905, 15.749], [-1.513, 11.314, 15.781], [-5.531, 3.195, 15.746], [-8.534, 0.271, 15.772], [-0.53, 3.732, 15.746], [-3.527, 0.864, 15.745], [-7.534, 5.55, 15.764], [-10.552, 2.594, 15.794], [-2.521, 6.065, 15.747], [-8.562, 6.688, 14.506], [-10.546, -3.784, 14.498], [-2.517, -0.291, 14.469], [-5.528, 9.581, 14.461], [-9.537, 1.447, 14.519], [-1.498, 4.914, 14.489], [-4.507, 2.022, 14.473], [-7.529, -0.859, 14.478], [-0.498, 10.145, 14.496], [-3.518, 7.25, 14.481], [-6.538, 4.358, 14.492], [-1.995, 8.684, 14.446], [-4.012, -1.751, 14.442], [-7.045, 8.137, 14.45], [-10.054, 5.219, 14.48], [-3.015, 3.475, 14.441], [-6.027, 0.588, 14.445], [-9.043, -2.313, 14.464], [-1.006, 1.146, 14.459], [-5.033, 5.811, 14.436], [-8.046, 2.916, 14.467], [0.013, 6.369, 14.462], [-6.029, 6.962, 12.952], [-8.039, -3.481, 12.952], [0.0, 12.763, 12.952], [-3.014, 9.862, 12.952], [-7.034, 1.74, 12.952], [-10.048, -1.16, 12.952], [-2.01, 2.321, 12.952], [-5.024, -0.58, 12.952], [-9.044, 4.061, 12.952], [-1.005, 7.542, 12.952], [-4.019, 4.641, 12.952], [-10.551, 2.611, 12.892], [-1.507, 11.313, 12.892], [-4.522, 8.412, 12.892], [-7.536, 5.511, 12.892], [-0.502, 3.771, 12.892], [-3.517, 0.87, 12.892], [-6.532, -2.03, 12.892], [-9.546, -4.931, 12.892], [-2.512, 6.092, 12.892], [-5.527, 3.191, 12.892], [-8.541, 0.29, 12.892], [-3.517, 7.252, 11.434], [-5.527, -3.191, 11.434], [-8.541, 6.672, 11.434], [-0.502, 10.153, 11.434], [-4.522, 2.03, 11.434], [-7.536, -0.87, 11.434], [-10.551, -3.771, 11.434], [-2.512, -0.29, 11.434], [-6.532, 4.351, 11.434], [-9.546, 1.45, 11.434], [-1.507, 4.931, 11.434], [-8.039, 2.901, 11.431], [-10.048, 5.221, 11.431], [-2.01, 8.702, 11.431], [-5.024, 5.802, 11.431], [-9.044, -2.321, 11.431], [-1.005, 1.16, 11.431], [-4.019, -1.74, 11.431], [-7.034, 8.122, 11.431], [-11.053, 0.0, 11.431], [-3.014, 3.481, 11.431], [-6.029, 0.58, 11.431], [-1.005, 7.542, 9.926], [-3.014, 9.862, 9.926], [-6.029, 6.962, 9.926], [-9.044, 4.061, 9.926], [-2.01, 2.321, 9.926], [-5.024, -0.58, 9.926], [-8.039, -3.481, 9.926], [0.0, 0.0, 9.926], [-4.019, 4.641, 9.926], [-7.034, 1.74, 9.926], [-10.048, -1.16, 9.926], [-5.527, 3.191, 9.966], [-7.536, 5.511, 9.966], [-10.551, 2.611, 9.966], [-2.512, 6.092, 9.966], [-6.532, -2.03, 9.966], [-9.546, -4.931, 9.966], [-1.507, 11.313, 9.966], [-4.522, 8.412, 9.966], [-8.541, 0.29, 9.966], [-0.502, 3.771, 9.966], [-3.517, 0.87, 9.966], [-9.546, 1.45, 8.363], [-0.502, 10.153, 8.363], [-3.517, 7.252, 8.363], [-6.532, 4.351, 8.363], [-10.551, -3.771, 8.363], [-2.512, -0.29, 8.363], [-5.527, 9.572, 8.363], [-8.541, 6.672, 8.363], [-1.507, 4.931, 8.363], [-4.522, 2.03, 8.363], [-7.536, -0.87, 8.363], [-3.014, 3.481, 8.435], [-5.024, 5.802, 8.435], [-8.039, 2.901, 8.435], [0.0, 6.382, 8.435], [-4.019, -1.74, 8.435], [-7.034, 8.122, 8.435], [-10.048, 5.221, 8.435], [-2.01, 8.702, 8.435], [-6.029, 0.58, 8.435], [-9.044, -2.321, 8.435], [-1.005, 1.16, 8.435], [-7.034, 1.74, 7.159], [-9.044, 4.061, 7.159], [-1.005, 7.542, 7.159], [-4.019, 4.641, 7.159], [-8.039, -3.481, 7.159], [-11.053, -6.382, 7.159], [-3.014, 9.862, 7.159], [-6.029, 6.962, 7.159], [-10.048, -1.16, 7.159], [-2.01, 2.321, 7.159], [-5.024, -0.58, 7.159], [-0.502, 3.771, 7.014], [-2.512, 6.092, 7.014], [-5.527, 3.191, 7.014], [-8.541, 0.29, 7.014], [-1.507, 11.313, 7.014], [-4.522, 8.412, 7.014], [-7.536, 5.511, 7.014], [-10.551, 2.611, 7.014], [-3.517, 0.87, 7.014], [-6.532, -2.03, 7.014], [-9.546, -4.931, 7.014]]}}], "notes_on_the_results": {"notes": ["a bond in the sheet has changed by over 10%, so the barriers only say where the free sheet's edges would lie"]}, "run_times": ["starting structure from the learned potential PET-MAD, 2 runs (168 to 190 atoms): 88 to 119 s each on 16 vCPUs (AMD EPYC, Intel Xeon).", "r²SCAN+rVV10 relaxation in our DFT code, 2 runs (168 to 190 atoms): 576 to 1,350 s each on 60 vCPUs (AMD EPYC).", "r²SCAN+rVV10 single point in our DFT code, 2 runs (168 to 190 atoms): 214 to 321 s each on 60 vCPUs (AMD EPYC).", "r²SCAN+rVV10 single points on the whole and its two parts in our DFT code, 2 runs (168 to 190 atoms): 257 to 514 s each on 60 vCPUs (AMD EPYC)."]}